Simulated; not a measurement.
{"formula": "Ba2Cu(BO3)2", "space_group": "C2/m", "property": "infrared spectrum", "method": {"name": "r²SCAN, from the harmonic vibrations at Γ and the Born charges, with those charges from Berry phases, and with the electronic permittivity in HSE06", "program": "dft", "known_error": "In our tests of r²SCAN on 200 measured infrared and Raman lines of 41 crystals, half of the frequencies were within 1.6% and nine in ten within 7%, soft ones worst, but no intensity was compared with a measurement; none of those tests was on a magnet."}, "notes": ["In our tests HSE06's electronic permittivity was 5% below the measured one in MnO, and 7 to 25% below PBEsol+U's in four oxides.", "By symmetry, the optical modes are 9Ag + 6Bg, seen in Raman spectra alone; and 6Au + 9Bu, seen in infrared spectra alone.", "Only a few kinds of bond are examined in naming a mode's motion, so it may also stretch others.", "The magnetic order has less symmetry than the atoms, and the modes are averaged over its domains, so any splitting that it causes is left out.", "The lines are at their harmonic, transverse frequencies. Stability away from Γ wasn't calculated. Intensities are areas, averaged over directions and for a mole of the formula as it's written. A relative one has the largest as 100, and is null where symmetry forbids the line. Brackets give the direction of the field that is absorbed. Only the main shares of the kinetic energy are given.", "The remaining notes are on the crystal's structure and ground state.", "r²SCAN can choose the wrong magnetic order, or give one to a crystal that really has none."], "caution": "The crystal's structure or ground state is in some doubt; see the notes after the results.", "values": {"infrared_active_lines": 15, "strongest_line_cm-1": 1148, "its_intensity_km_per_mol": 3156, "total_intensity_km_per_mol": 7838, "highest_polar_longitudinal_frequency_cm-1": 1382, "lines": [{"frequency_cm-1": 84, "symmetry": "Ag", "relative_intensity": null, "raman_active": true, "kinetic_energy": "Ba 73%, O 22%"}, {"frequency_cm-1": 98, "symmetry": "Bg", "relative_intensity": null, "raman_active": true, "kinetic_energy": "Ba 74%, O 26%"}, {"frequency_cm-1": 113, "symmetry": "Au (∥ b)", "relative_intensity": 2, "raman_active": false, "kinetic_energy": "O 40%, Cu 31%, Ba 27%"}, {"frequency_cm-1": 120, "symmetry": "Bg", "relative_intensity": null, "raman_active": true, "kinetic_energy": "O 75%, Ba 22%", "motion": "turns BO₃ groups"}, {"frequency_cm-1": 123, "symmetry": "Ag", "relative_intensity": null, "raman_active": true, "kinetic_energy": "Ba 95%"}, {"frequency_cm-1": 130, "symmetry": "Bu (⊥ b)", "relative_intensity": 7, "raman_active": false, "kinetic_energy": "Ba 39%, O 31%, Cu 24%"}, {"frequency_cm-1": 147, "symmetry": "Bu (⊥ b)", "relative_intensity": 5, "raman_active": false, "kinetic_energy": "Cu 46%, Ba 34%, O 18%"}, {"frequency_cm-1": 153, "symmetry": "Ag", "relative_intensity": null, "raman_active": true, "kinetic_energy": "O 60%, Ba 30%", "motion": "shifts BO₃ groups"}, {"frequency_cm-1": 184, "symmetry": "Au (∥ b)", "relative_intensity": 2, "raman_active": false, "kinetic_energy": "O 81%", "motion": "turns BO₃ groups"}, {"frequency_cm-1": 205, "symmetry": "Bu (⊥ b)", "relative_intensity": 7, "raman_active": false, "kinetic_energy": "Cu 49%, O 41%"}, {"frequency_cm-1": 215, "symmetry": "Bg", "relative_intensity": null, "raman_active": true, "kinetic_energy": "O 86%"}, {"frequency_cm-1": 225, "symmetry": "Ag", "relative_intensity": null, "raman_active": true, "kinetic_energy": "O 91%", "motion": "turns BO₃ groups"}, {"frequency_cm-1": 253, "symmetry": "Bu (⊥ b)", "relative_intensity": 8, "raman_active": false, "kinetic_energy": "O 79%", "motion": "turns BO₃ groups"}, {"frequency_cm-1": 277, "symmetry": "Au (∥ b)", "relative_intensity": 13, "raman_active": false, "kinetic_energy": "O 70%, Cu 25%"}, {"frequency_cm-1": 295, "symmetry": "Bg", "relative_intensity": null, "raman_active": true, "kinetic_energy": "O 97%", "motion": "turns BO₃ groups"}, {"frequency_cm-1": 350, "symmetry": "Ag", "relative_intensity": null, "raman_active": true, "kinetic_energy": "O 84%, B 16%", "motion": "shifts BO₃ groups"}, {"frequency_cm-1": 360, "symmetry": "Bu (⊥ b)", "relative_intensity": 5, "raman_active": false, "kinetic_energy": "O 54%, Cu 38%"}, {"frequency_cm-1": 417, "symmetry": "Au (∥ b)", "relative_intensity": 11, "raman_active": false, "kinetic_energy": "O 75%, Cu 23%", "motion": "turns BO₃ groups"}, {"frequency_cm-1": 568, "symmetry": "Bg", "relative_intensity": null, "raman_active": true, "kinetic_energy": "O 91%", "motion": "bends BO₃ groups"}, {"frequency_cm-1": 583, "symmetry": "Au (∥ b)", "relative_intensity": 0, "raman_active": false, "kinetic_energy": "O 89%", "motion": "bends BO₃ groups"}, {"frequency_cm-1": 586, "symmetry": "Ag", "relative_intensity": null, "raman_active": true, "kinetic_energy": "O 89%", "motion": "bends BO₃ groups"}, {"frequency_cm-1": 591, "symmetry": "Bu (⊥ b)", "relative_intensity": 2, "raman_active": false, "kinetic_energy": "O 84%", "motion": "bends BO₃ groups"}, {"frequency_cm-1": 723, "symmetry": "Bu (⊥ b)", "relative_intensity": 11, "raman_active": false, "kinetic_energy": "B 72%, O 27%", "motion": "bends BO₃ groups"}, {"frequency_cm-1": 772, "symmetry": "Ag", "relative_intensity": null, "raman_active": true, "kinetic_energy": "B 76%, O 24%", "motion": "bends BO₃ groups"}, {"frequency_cm-1": 919, "symmetry": "Bu (⊥ b)", "relative_intensity": 0, "raman_active": false, "kinetic_energy": "O 99%", "motion": "stretches B–O symmetrically"}, {"frequency_cm-1": 922, "symmetry": "Ag", "relative_intensity": null, "raman_active": true, "kinetic_energy": "O 100%", "motion": "stretches B–O symmetrically"}, {"frequency_cm-1": 1136, "symmetry": "Bg", "relative_intensity": null, "raman_active": true, "kinetic_energy": "B 75%, O 25%", "motion": "stretches B–O antisymmetrically"}, {"frequency_cm-1": 1148, "symmetry": "Au (∥ b)", "relative_intensity": 100, "raman_active": false, "kinetic_energy": "B 77%, O 23%", "motion": "stretches B–O antisymmetrically"}, {"frequency_cm-1": 1286, "symmetry": "Bu (⊥ b)", "relative_intensity": 73, "raman_active": false, "kinetic_energy": "B 74%, O 26%", "motion": "stretches B–O antisymmetrically"}, {"frequency_cm-1": 1304, "symmetry": "Ag", "relative_intensity": null, "raman_active": true, "kinetic_energy": "B 73%, O 27%", "motion": "stretches B–O antisymmetrically"}]}, "structure": {"cell": {"a": 10.695, "b": 5.044, "c": 6.171, "beta": 115.59}, "sites": [["Ba", "4i", 0.1945, 0, 0.6961], ["Cu", "2a", 0, 0, 0], ["B", "4i", 0.4816, 0, 0.2233], ["O", "4i", 0.3447, 0, 0.1709], ["O", "8j", 0.0561, 0.2644, 0.255]], "relaxed_in": "r²SCAN", "starting_structure": "a calculated one from the Alexandria database"}, "ground_state": {"method": "r²SCAN", "program": "dft", "energy_above_hull_meV_per_atom": 6, "magnetic_order": "antiferromagnetic"}, "notes_on_the_results": {"notes": ["The Born charges, as means over directions and each element's atoms, are 2.72 for Ba, 1.65 for Cu, 2.11 for B and −1.88 for O. A line's dipole needn't follow from the mean Born charges, since their principal values run from 0.60 to 2.50 for Cu, from 0.47 to 3.16 for B and from −2.68 to −1.36 for O.", "The remaining notes are on the crystal's structure and ground state.", "The crystal lies 6 meV per atom above another structure of this formula, one from the Materials Project in space group Pnma.", "Without a U, the gap in r²SCAN of a compound with moments on an open d shell can be several times too narrow."]}, "run_times": {"this_property": ["r²SCAN finite-difference Γ-point phonons with their ground state (22 atoms, 60 k-points, spin-polarised): 4.2 min on 16 vCPUs (AMD EPYC).", "r²SCAN single point with Berry-phase polarisation, 34 runs (22 atoms, 100 k-points, spin-polarised): 11 to 78 s each on 16 vCPUs, summing to 25 min.", "HSE06 single point (22 atoms, 18 k-points, spin-polarised): 21 s on 16 vCPUs (Intel Xeon).", "HSE06 DFPT permittivity and Born charges with their ground state (22 atoms, 18 k-points, further k-points of its own for the field's response, spin-polarised): 4.9 min on 32 vCPUs (AMD EPYC).", "Together these used 10 vCPU-hours."]}}